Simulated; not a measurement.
{"formula": "MoMn2Pt9", "space_group": "P4/mmm", "property": "orbital make-up of the electronic states", "method": {"name": "r²SCAN, with Löwdin's projections of the states", "program": "our DFT code", "known_error": "In our tests on 61 crystals, our DFT code and VASP agreed within 0.05 eV on a centre and 1 point on a share nine times in ten, but another choice of orbitals often changes a share by 10 to 60% of itself, and typically moves a centre by 0.1 eV, or by 0.3 for an early metal's d and 0.7 for a metal's p."}, "notes": ["Our DFT code projects the states on free atoms' orbitals, made orthogonal by Löwdin's method, and our own script averages over energy, so counts and shares are approximate.", "A shell's centre is the mean energy of the middle 80% of its filled states, over all its element's atoms, and its marks are the means around their 10% and 90% points. Its count includes its share of the bonds, so a formally empty shell has one too.", "Energies are from the Fermi level, and states are counted down to −12 eV, or −17 for Mo 4d. A shell may have gaps between its marks, so its centre is a mean and needn't be a level. Weight in a distant band can pull a mark far out, and the centre too.", "Densities of states are of both spins, and are converged to about 5%, except beside narrow peaks and in dips. Those at the Fermi level are averaged over about 0.1 eV, so beside a steep edge they take in its tail.", "The rest of the states lies in shells that aren't named, such as most elements' outer s, or in no orbital, as between the atoms. Most metals' empty p shells aren't projected on, so their neighbours' counts and shares take in part of that weight.", "These states are calculated without spin–orbit coupling, which would split Pt 5d.", "The remaining notes are on the crystal's structure and ground state.", "r²SCAN can give a metal moments that are too large, or that the real one lacks, and can choose the wrong order."], "values": {"filled_shells": {"Mo 4d": {"electrons_per_atom": 5.1, "centre_eV": -3.53, "lower_mark_eV": -6.7, "upper_mark_eV": -0.5}, "Mn 3d": {"electrons_per_atom": 5.5, "centre_eV": -2.93, "lower_mark_eV": -5.2, "upper_mark_eV": -1.0}, "Pt 5d": {"electrons_per_atom": 9.0, "centre_eV": -3.65, "lower_mark_eV": -6.2, "upper_mark_eV": -1.0}}, "states_at_the_fermi_level_per_eV_per_atom": 0.7, "mean_states_per_eV_per_atom_in_ranges_from_the_fermi_level": {"−1.5 to 0 eV": 0.94, "−0.3 to 0 eV": 0.81, "0 to 0.3 eV": 0.59, "0 to 1.5 eV": 0.6}, "shares_at_the_fermi_level_percent": {"Pt 5d": 77, "Mo 4d": 13, "Mn 3d": 3, "the rest": 7}, "states_at_the_fermi_level_per_eV_per_atom_of_its_element": {"Mo 4d": 1.06, "Mn 3d": 0.13, "Pt 5d": 0.73}}, "structure": {"cell": {"a": 3.92, "c": 11.787}, "sites": [["Mo", "1a", 0, 0, 0], ["Mn", "2g", 0, 0, 0.3375], ["Pt", "1c", 0.5, 0.5, 0], ["Pt", "2e", 0, 0.5, 0.5], ["Pt", "2h", 0.5, 0.5, 0.3327], ["Pt", "4i", 0, 0.5, 0.1641]], "relaxed_in": "r²SCAN", "starting_structure": "a calculated one from the Alexandria database"}, "ground_state": {"method": "r²SCAN", "program": "our DFT code", "energy_above_hull_meV_per_atom": 8, "magnetic_order": "ferromagnetic"}, "notes_on_the_results": {"notes": ["Within 1.5 eV of the Fermi level the density of states, per eV and atom and averaged over about 0.1 eV, is highest (1.21) at −0.95 eV. Within 1.5 eV of the Fermi level it is lowest (0.36) at the upper end of that range."]}, "run_times": {"this_property": ["Our DFT code, r²SCAN single point with density of states (12 atoms, 243 k-points, 1,734-point k-mesh for the density of states, spin-polarised): 69 s on 16 vCPUs (Intel Xeon)."]}}